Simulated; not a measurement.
{"formula": "Mg2TiO4", "space_group": "Fd-3m", "property": "point defect", "of": {"defect": "F on O's site"}, "method": {"name": "r²SCAN supercell at one k-point, searched from several starting structures in PBEsol, corrected for its size, and set against HSE06's band edges", "program": "VASP 6.6.1, with our DFT code for the band edges and the permittivity, and pydefect 0.10.1 for the correction"}, "notes": ["Charges from +1 to −1 were calculated, in a supercell of 84 atoms whose images lie 10.3 Å apart. There, at one mean-value k-point, away from Γ, VASP relaxed eleven defect structures with PBEsol, and then, with r²SCAN, the best at each charge that the defect held. A relaxation stops, often at its first step in the second functional, once it is predicted to gain under 4 meV more in the first or 8 meV in the second, and that gain is counted. One that runs out of steps may have up to 50 meV left. The size correction (after Kumagai and Oba) uses a static permittivity of 9.6.", "The remaining notes are on the crystal's structure and ground state.", "In a wide-gap oxide of Ti, V, Nb, Ta, Mo or W, the gap in r²SCAN is typically 0 to 15% below the measured edge of absorption, by our tests."], "caution": "Some of these results are doubtful; see the notes after them.", "values": {"host_band_gap_eV": 6.3, "stable_charges": [1, 0, -1], "transition_levels": [{"charges": "+1/0", "above_valence_band_eV": 4.51, "below_conduction_band_eV": 1.79}, {"charges": "0/-1", "above_valence_band_eV": 5.4, "below_conduction_band_eV": 0.9}], "formation_energy_with_fermi_level_at_valence_band_top_eV": {"+1": -3.4, "0": 1.12, "-1": 6.52}, "formation_energy_with_fermi_level_in_mid_gap_eV": -0.25, "growth_for_these_energies": {"favours_the_defect": "most", "chemical_potentials_from_elements_at_0_K_eV": {"F": -5.11, "O": -4.65}, "in_equilibrium_with": ["solid MgTiO₃ from the Materials Project", "solid MgF₂ from the Materials Project", "solid TiO from the Materials Project"]}, "unpaired_electrons": {"+1": 0, "0": 1, "-1": 0}, "capture_of_a_carrier": {"charge_before": 0, "captures": "hole", "zero_phonon_line_eV": 4.52, "relaxation_energy_eV": 1.48, "mean_phonon_energy_meV": 54, "huang_rhys_factor": 27.2, "classical_barrier_to_nonradiative_capture_eV": 1.56, "emission_peak_if_radiative_eV": 3.04, "emission_width_at_300_K_eV": 0.75}}, "structure": {"origin_choice": 2, "cell": {"a": 8.378}, "sites": [["Mg", "16c", 0, 0, 0], ["Ti", "8b", 0.375, 0.375, 0.375], ["O", "32e", 0.2482, 0.2482, 0.2482]], "relaxed_in": "r²SCAN", "starting_structure": "a calculated one from the Open Quantum Materials Database"}, "ground_state": {"method": "r²SCAN", "program": "our DFT code", "energy_above_hull_meV_per_atom": 0, "magnetic_order": "none"}, "notes_on_the_results": {"notes": ["Aligned by the mean electrostatic potential, HSE06's valence-band top lies 0.76 eV below r²SCAN's, and its conduction-band bottom 0.56 eV above r²SCAN's, whose gap is 4.97 eV with the supercell's settings. Unless it is said below, a deep level stays put while those edges move, so its depth changes by that edge's shift.", "At a charge of +1, it has 1 Ti at 1.99 Å and 3 Mg at 2.15 Å, where O had 1 Ti at 1.84 Å and 3 Mg at 2.08 Å. At a charge of 0, with one unpaired electron and 77% of the atoms' spin on one Ti, it has 3 Mg at 2.02 Å and 1 Ti at 2.57 Å, where O had 1 Ti at 1.84 Å and 3 Mg at 2.08 Å. At a charge of −1, it has 3 Mg at 1.97 to 2.00 Å, where O had 1 Ti at 1.84 Å and 3 Mg at 2.08 Å (of which 1 Ti is now 2.88 Å away), and lies 0.3 Å off the site, and one Ti atom has moved 0.7 Å away from the defect's site.", "At a charge of 0 the defect can capture a hole from the valence-band top, which frees 4.52 eV. The atoms then move, by 3.2 amu^½ Å in mass-weighted distance, and give 1.48 eV to phonons, so the emission peaks at 3.04 eV. Of that relaxation, 0.27 eV is the correction for the cell's size, mostly for the ions' polarisation beyond it. The motion and its forces are only those within the cell. By the forces that set off that motion, the phonons' mean energy is 54 meV, and so the Huang–Rhys factor is 27. That makes the band 0.67 eV wide at half its height in the cold, and 0.75 eV at 300 K. The two states' parabolas cross 1.6 eV up, which is the classical barrier to capture without light. Any error in HSE06's gap passes into these energies. Stiff modes rule the phonons' mean energy, so the Huang–Rhys factor is a lower bound. The hole is taken from its band's edge, though by this method it first traps itself in this crystal, by 0.57 eV, which would lower the zero-phonon line by as much. In our tests in GaN, this method's emission peaks were 0.15 to 0.9 eV too low.", "F₂ and O₂ are taken as no richer than at 1000 K and 1 bar, and all else is at 0 K. With the Fermi level less than 3.40 eV above the valence-band top its energy is below zero, so it would form until it had pushed the Fermi level back.", "By this method, the last electron at a charge of −1 is bound hardly more deeply, if at all, than one that traps itself in the perfect crystal, which gains 1.04 eV with its self-interaction avoided. So it may belong or pass to the host, and that charge may not be stable. Only the nearest neighbours are listed, so longer bonds may be left out. In such a compound of Ti, HSE06's gap may be too wide as well as too narrow, and the levels' depths err with it. The edges' error also passes into the formation energies of charged states, and of those with a shallow or localised carrier."], "on_the_method": {"known_error": "Twenty donors' levels were 0.15 eV from measured ones on average, but the seven deeper than 0.1 eV were 0.4 off and the worst 1.4; formation energies were 0.5 eV off for Schottky and Frenkel pairs, nearly all in halides, and a like calculation of neutral oxygen vacancies was 0.8 eV off."}}, "run_times": {"this_property": ["Our DFT code, r²SCAN single point (14 atoms, 4×4×4 k-mesh): 5 s on 4 vCPUs (AMD EPYC).", "Our DFT code, HSE06 single point with band energies (14 atoms, 4×4×4 k-mesh, bands at 1 k-point): 31 s on 16 vCPUs (AMD EPYC).", "Our DFT code, r²SCAN single point with band energies (14 atoms, 5×5×5 k-mesh, bands at 4 k-points): 9 s on 4 vCPUs (AMD EPYC).", "Our DFT code, r²SCAN DFPT Γ-point phonons, permittivity and Born charges with their ground state (14 atoms, 4×4×4 k-mesh, further k-points of its own for the field's response): 22 s on 16 vCPUs (AMD EPYC).", "pydefect, finite-size charge corrections, 12 runs: 2 to 3 s each on 4 vCPUs (AMD EPYC), summing to 31 s.", "Its runs, timed or not, include those on the perfect crystal, and any on an element, but not those behind its hull of competing phases."]}}